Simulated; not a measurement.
{"formula": "NiSn", "space_group": "Pbam", "property": "Mössbauer parameters", "of": {"nucleus": "119Sn"}, "method": {"name": "r²SCAN", "program": "dft", "known_error": "In our tests its isomer shifts missed 27 measured ones by 0.12 mm/s on average, and its splittings were typically a quarter off, and too large for tin(II)."}, "notes": ["The parameters are for atoms at rest. Velocities are for the γ ray of 23.87 keV. The splitting has the sign of eQVzz, for the excited level's tabulated quadrupole moment Q of −132 mb (Stone, IAEA, INDC(NDS)-0833, 2021). A site's number counts its element's sites in the structure's order.", "The isomer shift is against CaSnO₃ or SnO₂, from the density at the nucleus by a straight line that is fitted to the measured shifts of 27 sites. How well it ranks similar crystals hasn't been tested.", "Spin–orbit coupling is left out, which can move the gradients at and beside Sn. In our tests it moved some heavy elements' by next to nothing, and Bi's in Bi₂Se₃ by over half.", "The remaining notes are on the crystal's structure and ground state.", "A real form can lie above another if it is made at high pressure or temperature. DFT can also misrank two forms, as r²SCAN puts rutile above anatase, and hcp Co above bcc."], "values": {"sites": {"Sn1": {"isomer_shift_mm_per_s": 1.72, "quadrupole_splitting_mm_per_s": 1.52, "Vzz_1e21_V_per_m2": -18.2, "asymmetry": 0.19, "Vzz_axis": "along c"}, "Sn2": {"isomer_shift_mm_per_s": 1.71, "quadrupole_splitting_mm_per_s": -1.0, "Vzz_1e21_V_per_m2": 11.5, "asymmetry": 0.55, "Vzz_axis": "along c"}, "Sn3": {"isomer_shift_mm_per_s": 1.7, "quadrupole_splitting_mm_per_s": -1.13, "Vzz_1e21_V_per_m2": 12.3, "asymmetry": 0.8, "Vzz_axis": "along c"}, "Sn4": {"isomer_shift_mm_per_s": 1.72, "quadrupole_splitting_mm_per_s": 1.58, "Vzz_1e21_V_per_m2": -19.0, "asymmetry": 0.16, "Vzz_axis": "along c"}}, "mean_isomer_shift_mm_per_s": 1.71}, "structure": {"cell": {"a": 5.18, "b": 24.712, "c": 4.089}, "sites": [["Ni", "2a", 0, 0, 0], ["Ni", "2c", 0, 0.5, 0], ["Ni", "4g", 0.2249, 0.1056, 0], ["Ni", "4h", 0.0059, 0.3569, 0.5], ["Ni", "4h", 0.2262, 0.2547, 0.5], ["Sn", "4g", 0.0405, 0.711, 0], ["Sn", "4g", 0.228, 0.4097, 0], ["Sn", "4h", 0.0086, 0.1604, 0.5], ["Sn", "4h", 0.2423, 0.5387, 0.5]], "relaxed_in": "r²SCAN", "starting_structure": "a measured one from the Crystallography Open Database"}, "ground_state": {"method": "r²SCAN", "program": "dft", "energy_above_hull_meV_per_atom": 18, "magnetic_order": "none"}, "notes_on_the_results": {"notes": ["By Löwdin's projections, Sn1's valence shell holds 1.48 s and 2.84 p electrons, of which the p orbital along the axis of Vzz holds 1.09 electrons, and the two across it 0.87 each on average; Sn3's valence shell holds 1.44 s and 2.83 p electrons, of which the p orbital along the axis of Vzz holds 0.85 electrons, and the two across it 0.99 each on average; Sn4's valence shell holds 1.48 s and 2.84 p electrons, of which the p orbital along the axis of Vzz holds 1.10 electrons, and the two across it 0.87 each on average. These counts move charge from anions to cations, so they compare only between sites with like neighbours, and to about 0.03 electron. In our tests such counts followed large changes of a gradient, but not always those of about 10%. In a few test crystals an s electron was worth about +3.6 mm/s of shift, and a p electron −0.4.", "The remaining notes are on the crystal's structure and ground state.", "The crystal lies 18 meV per atom above another structure of this formula, in space group P6_3/mmc."]}, "run_times": {"this_property": ["r²SCAN single point with electric field gradients, 2 runs (32 atoms): 55 s (96 k-points) and 62 s (220 k-points) on 16 vCPUs (AMD EPYC).", "r²SCAN single point (32 atoms, 200 k-points): 2.3 min on 16 vCPUs (AMD EPYC).", "Together these used 69 vCPU-minutes."]}}